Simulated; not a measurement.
{"formula": "Sr4Mg3Ga", "space_group": "P4/mmm", "property": "Bader charges", "method": {"name": "r²SCAN, with Bader's analysis of the density", "program": "our DFT code", "known_error": "In our tests on over 100 crystals, our DFT code's and VASP's mean charges of an element differed by 0.01 e in the median, and by about 0.3 e at most, in perchlorates, where our DFT code's match a calculation with all the electrons."}, "notes": ["Sites are numbered by element in the order of the structure's list, and are given only where an element's atoms differ by 0.05 e or more.", "A Bader charge is not an oxidation state: in a salt it's usually smaller, and in an alloy it also counts how the atoms share the space.", "Our own script averages the atoms' charges, and gives any maximum of the density on a bond between two like atoms of a non-metal or metalloid to those atoms.", "Electrons between the atoms, as in an electride, count as an atom's unless the density has a maximum there."], "values": {"mean_charges_e": {"Sr": 1.17, "Mg": -1.03, "Ga": -1.58}, "charges_of_unlike_sites_e": {"Sr1": 1.13, "Sr2": 1.21, "Mg1": -1.11, "Mg2": -0.99}, "mean_basin_volumes_Å3": {"Sr": 24.4, "Mg": 45.7, "Ga": 43.0}}, "structure": {"cell": {"a": 4.046, "c": 16.946}, "sites": [["Sr", "2g", 0, 0, 0.1304], ["Sr", "2g", 0, 0, 0.3917], ["Mg", "1c", 0.5, 0.5, 0], ["Mg", "2h", 0.5, 0.5, 0.2595], ["Ga", "1d", 0.5, 0.5, 0.5]], "relaxed_in": "r²SCAN", "starting_structure": "a calculated one from the Alexandria database"}, "ground_state": {"method": "r²SCAN", "program": "our DFT code", "energy_above_hull_meV_per_atom": 56, "magnetic_order": "none"}, "run_times": {"this_property": ["Our DFT code, r²SCAN single point with Bader charges (8 atoms, 288 k-points): 25 s on 4 vCPUs (AMD EPYC)."]}}